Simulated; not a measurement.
{"formula": "TiVRhAl", "space_group": "F-43m", "property": "magnetic ground state among collinear orders", "method": {"name": "r²SCAN", "program": "dft", "known_error": "On insulators without a U in our tests, it told rightly whether a magnet has a net moment or is an antiferromagnet in 124 of 135, missed measured ordered moments by 0.4 μB on average, and gave an order to 9 of 22 that really have none. Its competing phases and elements may have used any of our builds. Put on one zero, their energies agreed within 0.13 meV per atom in nine of ten, but about one magnetic run in fifty ended in another state."}, "notes": ["The moments are spins alone, and a site's is that within a sphere whose radius is about 0.4 of its atom's shortest bond.", "In an intermetallic compound, boride, carbide or silicide of a transition metal, the gap in r²SCAN can be too wide as well as too narrow."], "caution": "Some of these results are doubtful; see the notes after them.", "values": {"magnetic_order": "ferromagnetic", "kind_of_order_is_decided_in_this_method": true, "net_moment_μB_per_formula_unit": 3.0, "magnetisation_T": 0.6, "site_moments_μB": {"Ti": 0.23, "V": 2.26, "Rh": 0.06}, "list_of_orders": [{"order": "parallel spins", "energy_meV_per_magnetic_atom": 0}, {"order": "spins opposed in 1/4 of the V–V pairs at 4.35 Å and half at 6.15 Å", "energy_meV_per_magnetic_atom": 40}, {"order": "spins opposed in half of the V–V pairs at 4.35 Å and all at 6.15 Å", "energy_meV_per_magnetic_atom": 68}, {"order": "spins opposed in 2/3 of the V–V pairs at 4.35 Å and 1/3 at 6.15 Å", "energy_meV_per_magnetic_atom": 139}]}, "structure": {"cell": {"a": 6.148}, "sites": [["Ti", "4a", 0, 0, 0], ["V", "4c", 0.25, 0.25, 0.25], ["Rh", "4d", 0.75, 0.75, 0.75], ["Al", "4b", 0.5, 0.5, 0.5]], "relaxed_in": "r²SCAN", "starting_structure": "a calculated one from the Alexandria database"}, "ground_state": {"method": "r²SCAN", "program": "dft", "energy_above_hull_meV_per_atom": 0}, "notes_on_the_results": {"notes": ["By their coarse meshes of k-points, the list's energies can be several meV off.", "This is the lowest state found from six collinear starts. The list's distances and energies, per V, are from rougher runs with fewer k-points, on the structure relaxed from parallel spins. With the two compared states relaxed and with the full k-points, the best other state of short period (spins opposed in half of the pairs at 4.35 Å and all at 6.15 Å) lies 68 meV per V higher. An order that turns over less often, as with two layers up and two down, or unevenly, as with one spin in four, lies closer to parallel spins, at +40 meV per V in the rougher runs, but isn't counted as the best other state. The list leaves out further states, from +166 up."]}}